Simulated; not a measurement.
{"formula": "LaZn", "space_group": "Pm-3m", "property": "relaxed structure and formation energy", "method": {"name": "r²SCAN", "program": "dft", "known_error": "On alloys and other crystals with few anions or none in our tests, it missed measured formation enthalpies by 0.05 eV per atom and volumes by 1.5% on average."}, "notes": ["A learned potential took the relaxation's first steps, and DFT finished it. No distortion of lower symmetry was looked for, except any that an order of spins or orbitals brings, so the crystal may be unstable against one.", "The hull is built from a list of measured and predicted phases of these elements, in the same method. Most of those were relaxed by a learned potential and then loosely by DFT, which in a few left the potential's cell as it was.", "The states at the Fermi level are averaged over about 0.1 eV.", "The formation energy is relative to double hcp La and hcp Zn.", "Our list of phases has no other structure of this formula, so none was compared."], "values": {"formation_energy_eV_per_atom": -0.329, "energy_above_hull_meV_per_atom": 0, "cohesive_energy_eV_per_atom": 3.03, "band_gap_eV": 0.0, "states_at_fermi_level_per_eV_per_atom": 0.98, "unenhanced_sommerfeld_coefficient_mJ_per_K2_per_mol_of_atoms": 2.32, "density_g_per_cm3": 6.42, "volume_Å3_per_atom": 26.44, "magnetic_order": "none", "dimensions_of_bonding": 3, "is_polar": false, "nearest_neighbours_Å": {"La–Zn": 3.25}, "neighbours": {"La": "8 Zn at 3.25 Å and 6 La at 3.75 Å", "Zn": "8 La at 3.25 Å [cube]"}, "shortest_distances_of_other_pairs_Å": {"Zn–Zn": 3.75}, "lowest_mixture_of_other_formulas": [{"formula": "LaZn2", "space_group": "Imma", "share_of_atoms": 0.5, "formation_energy_eV_per_atom": -0.4, "structure_is_from": "the Materials Project"}, {"formula": "La2Zn", "space_group": "I4/mmm", "share_of_atoms": 0.5, "formation_energy_eV_per_atom": -0.242, "structure_is_by_analogy": true}], "energy_above_that_mixture_meV_per_atom": -8}, "measured": ["Measured at an unlisted temperature: a = 3.750 Å (Wyckoff, Crystal Structures, volume 1, 1963; COD 9008827). The relaxed volume is 0.2% larger.", "The measured enthalpy of formation is −0.311 ± 0.053 eV per atom, at 298 K, by solution calorimetry in tin, taken here to be of the form with space group Pm-3m (quoted by Berche et al., The Open Thermodynamics Journal, 2009).", "The measured melting point is 1088 K, by thermal analysis (quoted by Berche et al., The Open Thermodynamics Journal, 2009).", "A measured enthalpy of formation is usually for about 298 K, and from the elements in their standard states. It includes zero-point motion and the heat that the compound and its elements take up from 0 K, which a calculated formation energy leaves out.", "Measured: band gap 0 eV (B2, a metal, no gap).", "Measured: formation enthalpy -59.99 kJ/mol, or -0.3109 eV/atom (powder, 298 K, solution calorimetry in liquid tin).", "Measured: formation enthalpy -60 kJ/mol (give or take 0.053, at 298 K, by solution calorimetry in tin).", "Measured: formation enthalpy -0.3109 eV/atom (powder, 298 K, solution calorimetry in liquid tin).", "Measured: volume 26.37 Å³/atom (diffraction)."], "structure": {"cell": {"a": 3.753}, "sites": [["La", "1a", 0, 0, 0], ["Zn", "1b", 0.5, 0.5, 0.5]], "relaxed_in": "r²SCAN", "before_relaxation": {"source": "a measured one from the Crystallography Open Database", "space_group": "Pm-3m", "cell": {"a": 3.75}, "sites": [["La", "1a", 0, 0, 0], ["Zn", "1b", 0.5, 0.5, 0.5]]}}, "notes_on_the_results": {"notes": ["The relaxed crystal is itself among the listed phases, one from the Materials Project, and the Materials Project or the COD lists a sample in its space group.", "No lower state came from starting with parallel or opposed spins."]}, "run_times": {"relaxation_and_ground_state": ["r²SCAN single point, 9 runs: from 1 s (2 atoms, 11×11×11 k-mesh, light settings) to 25 s (2 atoms, 11×11×11 k-mesh, spin-polarised, light settings) on 4 vCPUs, summing to 70 s.", "r²SCAN relaxation, 2 runs (2 atoms, 4 steps): 4 s (13×13×13 k-mesh) and 11 s (4,000 k-points) on 4 vCPUs (AMD EPYC).", "r²SCAN single point with band energies (2 atoms, 864 k-points, bands at 146 k-points): 2 s on 4 vCPUs (Intel Xeon 6975P-C).", "Together these used 5.8 vCPU-minutes."]}}